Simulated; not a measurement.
{"property": "hyperfine couplings of a paramagnetic defect, as ESR and ENDOR would see them", "host": "crystalline InGaZnO₄, with Ga and Zn ordered in rows", "formula": "InGaZnO4", "defect": "Re on a site of Ga", "symbol": "Re_Ga", "charge": 1, "spin_S": "3/2", "method": "Every coupling is calculated by DFT, and not measured, in the plane-wave PAW program VASP 6.6.1 (a patched build), with the tensors as in Szász, Hornos, Marsman and Gali (Phys. Rev. B 88, 075202). Each is under its method's name: the screened hybrid HSE06; DD-PBE0, an unscreened hybrid with a share of 1/ε∞ = 0.247 of exact exchange (with ε∞ from r²SCAN in our DFT code); the meta-GGA r²SCAN; or the GGA PBEsol. With less exact exchange a trapped carrier tends to spread further. The cell has 168 sites, on r²SCAN's lattice from our DFT code, with one mean-value k-point, a cutoff of 405 eV and the PAW files Ga_d_GW, In_d, O, Re_pv and Zn_GW. The starting structure and the spin came from an earlier search over sites, shapes and spins, in r²SCAN and HSE06 in our DFT code. HSE06 relaxed it at that spin, aiming at forces under 0.05 eV/Å. Each method was then made self-consistent at that one structure and spin, from HSE06's orbitals. To show the one k-point's error, which is probably smaller in the hybrids, PBEsol was also run on a 2×2×2 Monkhorst–Pack mesh. The contact term includes VASP's perturbative term for the core's polarisation at O and Re, which VASP finds with a GGA's potential in every method. It leaves out the frozen core's polarisation at Ga, In and Zn. No quadrupole coupling is given for Re, as the field gradient there depends too much on the PAW file or on spin–orbit coupling. No zero-field splitting is given, since this method can't give one for spins on heavier atoms or on separate anions. The calculation is scalar-relativistic, with no spin–orbit coupling, and so has no g shift and no orbital term. It has no vibrations either. Nuclear spins, moments and abundances are from EasySpin's table, after Stone (IAEA INDC(NDS)-0658 and 0650). For Zn the quadrupole moment is from Stone's later table (INDC(NDS)-0833).", "lab_check": "For transition-metal guests' own nuclei, the method missed its check against 28 measured couplings: HSE06's median error in a coupling's size was 39%, with 8 within 30%. DD-PBE0's was 39%, r²SCAN's 51% and PBEsol's 48%. Even the 16 d³ and d⁵ ions of V to Fe, which have little orbital moment, were all too small in size in HSE06, by 30 to 57%. The 5 d⁷ and d⁸ ions of Co, Ni and Cu, whose orbital term is left out, were all too large, by 15 to 216%. For nuclei other than transition-metal guests' own, the method passed its check against 73 measured couplings of 45 centres: HSE06's median error in a coupling's size was 7%, with 65 within 30%. DD-PBE0's was 7%, r²SCAN's 10% and PBEsol's 19%. HSE06's median error in 16 measured quadrupole couplings' sizes was 8%, and 58 of 71 centres had the point group of their source's model. Signs weren't checked, and many of the measured values were read from abstracts or from others' tables. Another 8 measured centres have no finished calculation.", "known_error": "In tests in HSE06 on a few centres, the largest coupling of the atom with the most spin changed by up to 7% in a cell twice as large (5 centres, in SiC, AlN, Si₃N₄ and HfO₂), by up to 3% with a higher cutoff and finer grids (9 centres), and by under 1% when relaxed further (10). In the first two of those tests, weaker couplings changed by up to 11% and 6%. All of those were at the Γ point. For five more centres in smaller cells of InGaZnO₄, In₂O₃ and ZnO, three of them at a mean-value point, the higher cutoff and finer grids changed none by over 4%. In narrower gaps the spin reaches further, and the errors are larger: for Se⁺ in Si, in PBEsol, 512 sites on a mesh changed the nearest Si's coupling by about 20%, and a weaker one by over a factor of two. Each PAW file was tested on a few small radicals or free ions, against all-electron X2C in PySCF in the same functional, with the coupling's operator by our own code. Each isotope below has VASP's error in a for the worst test with s-like spin, and for the worst with pure p or d spin, whose a comes from polarisation alone, where there was such a test. Those errors are percentages of the all-electron HSE06 value, and a positive one lies on the side away from zero. With p or d spin, much of r²SCAN's and PBEsol's difference from HSE06 in a is this error in the core's treatment, so b and the atoms' spins compare the functionals more fairly. The field gradients weren't tested in that way. Quadrupole couplings of B, Zn, Ga, Ge and In may be somewhat off. Searching 47 defects again, with three times the random moves, found a state that was over 0.1 eV lower at 5 of their 154 stable charges (3%), all in oxides.", "definitions": "Couplings are for H = S·A·I, with the state's whole spin S, and include the sign of the isotope's magnetic moment. The isotropic part a is the contact term. The axial part b is half of the dipolar principal value of largest size, so an axial tensor has a + 2b along its axis and a − b across it. At g = 2, 28.0 MHz splits a line by 1 mT. Vzz is the electric field gradient's principal value of largest size, and η is |Vxx − Vyy|/|Vzz|. In the methods other than HSE06, b and Vzz are from the principal values whose axes lie nearest to HSE06's. An atom's spin is the net spin, in electrons, of all the space that is nearer to it than to any other atom, so a vacancy's is shared among its neighbours. The parts by angular momentum are those within its PAW sphere, which misses much of a diffuse orbital and can take in some of a neighbour's. Places are in Å from the defect's middle. They and the axes are in the Cartesian frame of the primitive cell below. A small v is a vacancy.", "notes": ["Another state, with S = 1/2, was relaxed too, and in HSE06 lies 0.18 eV above this one.", "In PBEsol on the mesh the spin on its main atom has another shape than in HSE06, so the electronic state there is probably another one.", "Spin lies in the d shell of Re. Except in high-spin d⁵ and octahedral d³, the missing orbital term can change its couplings by up to a factor of three, or even their sign.", "No a is given for Re. ", "Re's b may be too large, through its PAW file."], "structure_in_HSE06": {"in_words": "One Re lies on a 5-fold site of Ga, with 5 O at 1.92 to 2.09 Å.", "atoms_as_element_x_y_z_spin": ["Re 0.00 0.00 0.00 2.21", "O 0.09 -1.92 -0.11 0.14", "O 1.52 1.17 -0.22 0.15", "O -0.01 0.06 1.98 0.13", "O -1.54 1.25 -0.14 0.15", "O 0.06 0.09 -2.08 0.06"]}, "spin_on_all_atoms_by_element": {"HSE06": {"Ga": 0.04, "In": 0.02, "O": 0.69, "Re": 2.21, "Zn": 0.04}, "DD-PBE0": {"Ga": 0.04, "In": 0.02, "O": 0.7, "Re": 2.21, "Zn": 0.04}, "r²SCAN": {"Ga": 0.05, "In": 0.02, "O": 0.75, "Re": 2.13, "Zn": 0.04}, "PBEsol": {"Ga": 0.07, "In": 0.04, "O": 0.87, "Re": 1.95, "Zn": 0.07}, "PBEsol on the mesh": {"Ga": 0.07, "In": 0.05, "O": 0.89, "Re": 1.9, "Zn": 0.08}}, "isotopes": {"¹⁸⁷Re": {"I": "5/2", "γ/2π_MHz/T": 9.817, "Q_barn": 2.07, "natural_abundance_percent": 62.6, "tests_on_radicals": {"with pure d spin": {"all_electron_a_in_HSE06_MHz": -1908, "VASP's_error_percent": {"HSE06": -3, "r²SCAN": 2, "PBEsol": 18}}}}, "⁶⁹Ga": {"I": "3/2", "γ/2π_MHz/T": 10.248, "Q_barn": 0.171, "natural_abundance_percent": 60.108, "tests_on_radicals": {"with s-like spin": {"all_electron_a_in_HSE06_MHz": 1783, "VASP's_error_percent": {"HSE06": -1, "r²SCAN": -3, "PBEsol": 0}}, "with pure p spin": {"all_electron_a_in_HSE06_MHz": -310, "VASP's_error_percent": {"HSE06": 22, "r²SCAN": 31, "PBEsol": 5}}, "VASP's_error_in_b_in_HSE06_percent": -2}}, "¹¹⁵In": {"I": "9/2", "γ/2π_MHz/T": 9.386, "Q_barn": 0.77, "natural_abundance_percent": 95.71, "tests_on_radicals": {"with s-like spin": {"all_electron_a_in_HSE06_MHz": 3007, "VASP's_error_percent": {"HSE06": -3, "r²SCAN": 0, "PBEsol": 1}}, "with pure p spin": {"all_electron_a_in_HSE06_MHz": -489, "VASP's_error_percent": {"HSE06": -3, "r²SCAN": 2, "PBEsol": -2}}, "VASP's_error_in_b_in_HSE06_percent": 0}}, "¹⁷O": {"I": "5/2", "γ/2π_MHz/T": -5.774, "Q_barn": -0.0256, "natural_abundance_percent": 0.038, "tests_on_radicals": {"with s-like spin": {"all_electron_a_in_HSE06_MHz": -275, "VASP's_error_percent": {"HSE06": 3, "r²SCAN": 15, "PBEsol": 6}}, "with pure p spin": {"all_electron_a_in_HSE06_MHz": -58.8, "VASP's_error_percent": {"HSE06": 5, "r²SCAN": 69, "PBEsol": 19}}, "VASP's_error_in_b_in_HSE06_percent": 2}}, "⁶⁷Zn": {"I": "5/2", "γ/2π_MHz/T": 2.669, "Q_barn": 0.122, "natural_abundance_percent": 4.1, "tests_on_radicals": {"with s-like spin": {"all_electron_a_in_HSE06_MHz": 577, "VASP's_error_percent": {"HSE06": -2, "r²SCAN": -1, "PBEsol": 0}}, "VASP's_error_in_b_in_HSE06_percent": 3}}}, "about_the_shells": "No symmetry was imposed on the runs. The approximate point group has those of the crystal's operations that keep the nearby atoms within 0.07 Å (0.2 Å in a flexible network, if its bonds match), and the main spins and their couplings within 15%, in HSE06 or on a mesh if one was run. Spins and tensors are averaged over it, since the supercell and its k-point often have less symmetry than the defect. Where they split like nuclei by more than that, the group found is too low. A shell is the nuclei of one element that lie about as far from the defect's middle and whose principal values match within about 5% of the largest, by symmetry or by chance. Its values are their mean, and its place, neighbours and axis are those of one of them. Only the defect's own atoms, those with the most spin and the most strongly coupled are given, and none that lies nearly as close to the defect's image in the next cell. The values are for one frozen structure, whose spin can be gathered on fewer atoms than ESR finds. A real centre that hops or tunnels between like distortions shows their average, and one on another of the host's sites may differ.", "approximate_point_group": "C1", "shells": [{"nucleus": "¹⁸⁷Re", "count": 1, "role": "the defect's own and the one with the most spin in HSE06", "place_Å": "0.00 0.00 0.00", "neighbours": "5 O at 1.92 to 2.09 Å", "spin_on_each_atom": {"HSE06": 2.213, "DD-PBE0": 2.211, "r²SCAN": 2.127, "PBEsol": 1.948, "PBEsol on the mesh": 1.904}, "spin_in_its_sphere_in_HSE06": {"s": 0.035, "p": 0.037, "d": 2.177}, "axial_b_MHz": {"HSE06": -23.2, "DD-PBE0": -23.1, "r²SCAN": -22.7, "PBEsol": -21.7, "PBEsol on the mesh": -21.1}, "axis_of_b_in_HSE06": "0.84 0.35 -0.41"}, {"nucleus": "⁶⁹Ga", "count": 1, "place_Å": "-1.61 3.11 0.07", "from_the_nearest_atom_with_the_most_spin_Å": 3.5, "neighbours": "5 O at 1.85 to 2.21 Å", "spin_on_each_atom": {"HSE06": 0.018, "DD-PBE0": 0.018, "r²SCAN": 0.022, "PBEsol": 0.025, "PBEsol on the mesh": 0.023}, "spin_in_its_sphere_in_HSE06": {"s": 0.011, "p": 0.01, "d": 0.002}, "isotropic_a_MHz": {"HSE06": 72.2, "DD-PBE0": 72.0, "r²SCAN": 97.3, "PBEsol": 115, "PBEsol on the mesh": 107}, "axial_b_MHz": {"HSE06": 2.54, "DD-PBE0": 2.55, "r²SCAN": 2.62, "PBEsol": 2.36, "PBEsol on the mesh": 2.13}, "principal_values_in_HSE06_MHz": [77.3, 69.7, 69.7], "axis_of_b_in_HSE06": "0.03 0.99 0.17", "quadrupole_coupling_eQVzz/h_MHz": {"HSE06": 13.6, "DD-PBE0": 13.6, "r²SCAN": 12.8, "PBEsol": 11.8, "PBEsol on the mesh": 11.8}, "η_in_HSE06": 0.5}, {"nucleus": "⁶⁹Ga", "count": 1, "place_Å": "1.64 1.11 -2.50", "from_the_nearest_atom_with_the_most_spin_Å": 3.18, "neighbours": "4 O at 1.88 to 1.92 Å", "spin_on_each_atom": {"HSE06": 0.012, "DD-PBE0": 0.012, "r²SCAN": 0.015, "PBEsol": 0.018, "PBEsol on the mesh": 0.018}, "spin_in_its_sphere_in_HSE06": {"s": 0.008, "p": 0.005}, "isotropic_a_MHz": {"HSE06": 49.6, "DD-PBE0": 49.7, "r²SCAN": 63.7, "PBEsol": 78.3, "PBEsol on the mesh": 75.6}, "axial_b_MHz": {"HSE06": 1.66, "DD-PBE0": 1.67, "r²SCAN": 1.69, "PBEsol": 1.82, "PBEsol on the mesh": 1.82}, "principal_values_in_HSE06_MHz": [52.9, 48.0, 47.8], "axis_of_b_in_HSE06": "-0.59 -0.35 0.72", "quadrupole_coupling_eQVzz/h_MHz": {"HSE06": -11.9, "DD-PBE0": -11.9, "r²SCAN": -11.5, "PBEsol": -11.2, "PBEsol on the mesh": -11.2}, "η_in_HSE06": 0.63}, {"nucleus": "¹¹⁵In", "count": 1, "place_Å": "0.02 -1.80 3.17", "from_the_nearest_atom_with_the_most_spin_Å": 3.64, "neighbours": "6 O at 2.14 to 2.24 Å", "spin_on_each_atom": {"HSE06": 0.005, "DD-PBE0": 0.005, "r²SCAN": 0.007, "PBEsol": 0.008, "PBEsol on the mesh": 0.008}, "spin_in_its_sphere_in_HSE06": {"s": 0.004, "p": 0.003, "d": 0.001}, "isotropic_a_MHz": {"HSE06": 32.7, "DD-PBE0": 32.5, "r²SCAN": 43.3, "PBEsol": 53.5, "PBEsol on the mesh": 52.2}, "axial_b_MHz": {"HSE06": 1.47, "DD-PBE0": 1.48, "r²SCAN": 1.52, "PBEsol": 1.7, "PBEsol on the mesh": 1.67}, "principal_values_in_HSE06_MHz": [35.6, 31.3, 31.1], "axis_of_b_in_HSE06": "-0.03 0.74 -0.67", "quadrupole_coupling_eQVzz/h_MHz": {"HSE06": 155, "DD-PBE0": 155, "r²SCAN": 147, "PBEsol": 149, "PBEsol on the mesh": 150}, "η_in_HSE06": 0.81}, {"nucleus": "¹¹⁵In", "count": 1, "place_Å": "-1.65 1.11 3.12", "from_the_nearest_atom_with_the_most_spin_Å": 3.7, "neighbours": "6 O at 2.13 to 2.25 Å", "spin_on_each_atom": {"HSE06": 0.005, "DD-PBE0": 0.005, "r²SCAN": 0.007, "PBEsol": 0.01, "PBEsol on the mesh": 0.01}, "spin_in_its_sphere_in_HSE06": {"s": 0.003, "p": 0.003, "d": 0.001}, "isotropic_a_MHz": {"HSE06": 27.3, "DD-PBE0": 27.1, "r²SCAN": 40.2, "PBEsol": 60.1, "PBEsol on the mesh": 60.4}, "axial_b_MHz": {"HSE06": 1.43, "DD-PBE0": 1.44, "r²SCAN": 1.52, "PBEsol": 1.73, "PBEsol on the mesh": 1.72}, "principal_values_in_HSE06_MHz": [30.1, 25.9, 25.8], "axis_of_b_in_HSE06": "-0.61 0.40 0.68", "quadrupole_coupling_eQVzz/h_MHz": {"HSE06": -167, "DD-PBE0": -167, "r²SCAN": -159, "PBEsol": -160, "PBEsol on the mesh": -160}, "η_in_HSE06": 0.96}, {"nucleus": "¹⁷O", "count": 1, "place_Å": "-1.54 1.25 -0.14", "from_the_nearest_atom_with_the_most_spin_Å": 1.99, "neighbours": "1 Ga at 1.87 Å, 1 Re at 1.99 Å and 1 Zn at 2.08 Å", "spin_on_each_atom": {"HSE06": 0.145, "DD-PBE0": 0.146, "r²SCAN": 0.152, "PBEsol": 0.154, "PBEsol on the mesh": 0.148}, "spin_in_its_sphere_in_HSE06": {"s": 0.007, "p": 0.07}, "isotropic_a_MHz": {"HSE06": -22.2, "DD-PBE0": -22.2, "r²SCAN": -30.4, "PBEsol": -27.0, "PBEsol on the mesh": -25.4}, "core's_part_of_a_in_HSE06_MHz": 3.99, "axial_b_MHz": {"HSE06": 4.1, "DD-PBE0": 4.08, "r²SCAN": 3.91, "PBEsol": 3.71, "PBEsol on the mesh": 3.59}, "principal_values_in_HSE06_MHz": [-27.1, -25.5, -14.0], "axis_of_b_in_HSE06": "0.99 -0.08 0.11", "quadrupole_coupling_eQVzz/h_MHz": {"HSE06": 5.2, "DD-PBE0": 5.19, "r²SCAN": 5.14, "PBEsol": 5.05, "PBEsol on the mesh": 5.16}, "η_in_HSE06": 0.49}, {"nucleus": "¹⁷O", "count": 1, "place_Å": "1.52 1.17 -0.22", "from_the_nearest_atom_with_the_most_spin_Å": 1.93, "neighbours": "1 Re at 1.93 Å and 2 Zn at 1.98 to 2.07 Å", "spin_on_each_atom": {"HSE06": 0.153, "DD-PBE0": 0.153, "r²SCAN": 0.157, "PBEsol": 0.153, "PBEsol on the mesh": 0.149}, "spin_in_its_sphere_in_HSE06": {"s": 0.003, "p": 0.08}, "isotropic_a_MHz": {"HSE06": -9.02, "DD-PBE0": -9.03, "r²SCAN": -15.0, "PBEsol": -10.6, "PBEsol on the mesh": -11.3}, "core's_part_of_a_in_HSE06_MHz": 4.91, "axial_b_MHz": {"HSE06": 5.36, "DD-PBE0": 5.33, "r²SCAN": 4.99, "PBEsol": 4.46, "PBEsol on the mesh": 4.39}, "principal_values_in_HSE06_MHz": [-17.8, -10.9, 1.7], "axis_of_b_in_HSE06": "0.95 0.27 -0.12", "quadrupole_coupling_eQVzz/h_MHz": {"HSE06": -4.55, "DD-PBE0": -4.53, "r²SCAN": -4.46, "PBEsol": -4.02, "PBEsol on the mesh": -4.04}, "η_in_HSE06": 0.55}, {"nucleus": "⁶⁷Zn", "count": 1, "place_Å": "1.66 3.10 0.15", "from_the_nearest_atom_with_the_most_spin_Å": 3.52, "neighbours": "4 O at 1.95 to 1.98 Å", "spin_on_each_atom": {"HSE06": 0.013, "DD-PBE0": 0.013, "r²SCAN": 0.016, "PBEsol": 0.019, "PBEsol on the mesh": 0.018}, "spin_in_its_sphere_in_HSE06": {"s": 0.006, "p": 0.006, "d": 0.003}, "isotropic_a_MHz": {"HSE06": 9.03, "DD-PBE0": 9.05, "r²SCAN": 12.1, "PBEsol": 15.4, "PBEsol on the mesh": 15.0}, "axial_b_MHz": {"HSE06": 0.5, "DD-PBE0": 0.51, "r²SCAN": 0.55, "PBEsol": 0.53, "PBEsol on the mesh": 0.49}, "principal_values_in_HSE06_MHz": [10.0, 8.56, 8.5], "axis_of_b_in_HSE06": "0.10 0.96 0.24", "quadrupole_coupling_eQVzz/h_MHz": {"HSE06": -6.52, "DD-PBE0": -6.52, "r²SCAN": -6.72, "PBEsol": -7.29, "PBEsol on the mesh": -7.55}, "η_in_HSE06": 0.82}], "agreement_between_methods": {"about": "Each is against HSE06. The overlap is 1 − Σ|s − s′|/Σ(|s| + |s′|) over all atoms, and is 1 where their spins are the same. The counts and the mean are over the shells above that have a principal value of 5 MHz or more in HSE06, and the mean is of the changes' sizes, in the principal value whose axis lies nearest to that of HSE06's largest. DD-PBE0 has nearly HSE06's share of exact exchange in this host, so their agreement is little test.", "DD-PBE0": {"overlap_of_the_atoms'_spins": 1.0, "shells_with_the_same_sign_of_a": "7 of 7", "same_strongest_shell": true, "mean_change_in_the_largest_principal_value_percent": 0}, "r²SCAN": {"overlap_of_the_atoms'_spins": 0.97, "shells_with_the_same_sign_of_a": "7 of 7", "same_strongest_shell": true, "mean_change_in_the_largest_principal_value_percent": 32}, "PBEsol": {"overlap_of_the_atoms'_spins": 0.91, "shells_with_the_same_sign_of_a": "7 of 7", "same_strongest_shell": true, "mean_change_in_the_largest_principal_value_percent": 52}}, "host_crystal": {"space_group": "P2/m", "primitive_cell_Å": ["6.6346 0.0248 0.0275", "-1.6479 2.8543 0.0000", "1.6985 0.9806 8.6074"], "supercell_matrix": [[-2, -3, 1], [0, 3, -1], [-1, -3, -1]], "nearest_image_Å": 13.2}, "run_times": ["a rough start in PBEsol or PBEsol+U, an HSE06 relaxation, and the couplings in HSE06 and then in the three other methods, and in PBEsol on a mesh, in VASP (168 atoms): 33,489 s on 32 vCPUs (AMD EPYC).", "a rough start in PBEsol or PBEsol+U and an HSE06 relaxation of the other state, in VASP (168 atoms): 35,548 s on 32 vCPUs (AMD EPYC)."]}